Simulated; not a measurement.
{"formula": "Sc3CoSn3", "space_group": "C2/m", "property": "relaxed structure and formation energy", "method": {"name": "r²SCAN", "program": "dft", "known_error": "On magnetic metals in our tests, it missed measured formation enthalpies by 0.08 eV per atom and volumes by 2% on average. Its competing phases and elements may have used any of our builds. Put on one zero, their energies agreed within 0.13 meV per atom in nine of ten, but about one magnetic run in fifty ended in another state."}, "notes": ["The values with spin–orbit coupling rest on a further run, with no atom moved and the spins started along c. All the others leave it out.", "The hull is built from a list of measured and predicted phases of these elements, in the same method. Most of those were relaxed by a learned potential and then loosely by DFT, which in a few left the potential's cell as it was.", "In our tests the cohesive energies of 22 transition metals missed by 0.4 eV per atom on average, and a compound carries its elements' errors in proportion.", "The states at the Fermi level are averaged over about 0.1 eV.", "A label such as Sc1 counts that element's sites, in the structure's order.", "The formation energy is relative to hcp Sc (ferromagnetic in r²SCAN, unlike the real metal; the moments lower that metal by about 40 meV per Sc atom), ferromagnetic fcc Co (lower in r²SCAN than its usual form) and grey Sn.", "Our list of phases has no other structure of this formula, so none was compared.", "r²SCAN puts the magnetic metals Cr, Fe and Co too low in energy beside many of their compounds, so one that has been made can seem unstable, most of all where that element is among its competing phases. In our tests, the formation energies of CoSb, Co₂P, Zr₂Co, HfCo₂, FeGe, FeSi and Cr₃Si lay about 0.1 to 0.2 eV per atom above measured ones, but those of Pt's alloys with Cr or Fe (CrPt₃, FePt, FePt₃ and Fe₃Pt) lay about as far below. r²SCAN puts grey tin, the reference for Sn, about 0.1 eV per atom too far below white tin, the metal (against the real difference in Mehl et al., arXiv:2010.07168). So a metal's formation energy can be about 0.1 eV too high for each Sn atom, as our fit to measured intermetallics also finds, with a wide scatter. That changes its energy above the hull only where elemental Sn is a competing phase.", "r²SCAN can give a metal moments that are too large, or that the real one lacks, and can choose the wrong order."], "structure": {"cell": {"a": 10.57, "b": 4.194, "c": 14.272, "beta": 108.55}, "sites": [["Sc", "4i", 0.0261, 0, 0.3829], ["Sc", "4i", 0.0969, 0, 0.9227], ["Sc", "4i", 0.2283, 0, 0.2413], ["Co", "4i", 0.2698, 0, 0.6194], ["Sn", "4i", 0.3502, 0, 0.4588], ["Sn", "4i", 0.3683, 0, 0.9218], ["Sn", "4i", 0.4906, 0, 0.7656]], "relaxed_in": "r²SCAN", "before_relaxation": {"source": "a guess, made by putting other elements into a known structure and scaling its cell", "space_group": "C2/m", "cell": {"a": 10.514, "b": 4.195, "c": 14.053, "beta": 109.58}, "sites": [["Sc", "4i", 0.0211, 0, 0.3833], ["Sc", "4i", 0.0961, 0, 0.9198], ["Sc", "4i", 0.2414, 0, 0.2394], ["Co", "4i", 0.2558, 0, 0.6109], ["Sn", "4i", 0.3458, 0, 0.461], ["Sn", "4i", 0.3703, 0, 0.923], ["Sn", "4i", 0.4686, 0, 0.7593]]}}, "values": {"formation_energy_eV_per_atom": -0.534, "energy_above_hull_meV_per_atom": 67, "cohesive_energy_eV_per_atom": 4.33, "band_gap_eV": 0.0, "states_at_fermi_level_per_eV_per_atom": 0.63, "unenhanced_sommerfeld_coefficient_mJ_per_K2_per_mol_of_atoms": 1.48, "density_g_per_cm3": 6.09, "volume_Å3_per_atom": 21.42, "magnetic_order": "antiferromagnetic", "kind_of_order_is_decided_in_this_method": true, "net_moment_μB_per_formula_unit": 0.0, "formation_energy_with_spin_orbit_eV_per_atom": -0.535, "band_gap_with_spin_orbit_eV": 0.0, "states_at_fermi_level_with_spin_orbit_per_eV_per_atom": 0.63, "dimensions_of_bonding": 3, "is_polar": false, "nearest_neighbours_Å": {"Co–Sn": 2.52, "Sc–Sn": 2.87, "Sc–Co": 2.88}, "neighbours": {"Sc1": "7 Sn at 2.95 to 3.25 Å, 3 Co (2 at 3.02 and 1 at 3.12 Å) and 2 Sc at 3.38 and 3.56 Å [1 more Co at 3.54 Å]", "Sc2": "7 Sn at 2.87 to 3.20 Å and 2 Sc at 3.45 and 3.49 Å", "Sc3": "2 Co at 2.88 Å, 6 Sn at 2.96 to 3.10 Å and 2 Sc at 3.38 and 3.49 Å", "Co": "4 Sn (2 at 2.52, 1 at 2.59 and 1 at 2.69 Å) and 5 Sc (2 at 2.88, 2 at 3.02 and 1 at 3.12 Å)", "Sn1": "3 Co (2 at 2.52 and 1 at 2.69 Å), 6 Sc at 2.96 to 3.25 Å and 1 Sn at 3.01 Å", "Sn2": "7 Sc at 2.87 to 3.20 Å and 2 Sn at 2.91 and 2.96 Å", "Sn3": "1 Co at 2.59 Å, 1 Sn at 2.91 Å and 7 Sc at 2.95 to 3.10 Å"}, "shortest_distances_of_other_pairs_Å": {"Co–Co": 3.91}, "lowest_mixture_of_other_formulas": [{"formula": "ScSn", "space_group": "I4_1/amd", "share_of_atoms": 0.714, "formation_energy_eV_per_atom": -0.695, "structure_is_by_analogy": true}, {"formula": "ScCo2Sn", "space_group": "Fm-3m", "share_of_atoms": 0.286, "formation_energy_eV_per_atom": -0.364, "structure_is_from": "the Materials Project"}], "energy_above_that_mixture_meV_per_atom": 67}, "notes_on_the_results": {"notes": ["DFT reaches this structure both by itself and after a learned potential has taken the relaxation's first steps. No distortion of lower symmetry was looked for, except any that an order of spins or orbitals brings, so the crystal may be unstable against one."]}, "run_times": {"relaxation_and_ground_state": ["The learned potential PET-OMat, first guess at the structure, which DFT may not use (14 atoms): 11 s on 4 vCPUs (AMD EPYC).", "r²SCAN single point, 4 runs (14 atoms): from 19 s (120 k-points, light settings) to 72 s (36 k-points, spin-polarised) on 4 vCPUs, summing to 3.0 min.", "r²SCAN single point, 30 runs: from 11 s (14 atoms, 120 k-points, spin-polarised, light settings) to 2.2 min (28 atoms, 192 k-points, spin-polarised) on 16 vCPUs, summing to 19 min.", "r²SCAN relaxation, 7 runs: from 8 s (14 atoms, 64 k-points, 5 steps) to 4.5 min (28 atoms, 80 k-points, spin-polarised, 6 steps) on 16 vCPUs, summing to 11 min.", "r²SCAN single point with band energies (28 atoms, 192 k-points, bands at 196 k-points, spin-polarised): 6.2 min on 16 vCPUs (Intel Xeon).", "r²SCAN single point with density of states (28 atoms, 30 k-points, 240-point k-mesh for the density of states, spin-polarised): 85 s on 16 vCPUs (Intel Xeon).", "r²SCAN+SOC single point with density of states (28 atoms, 30 k-points, 240-point k-mesh for the density of states): 7.3 min on 16 vCPUs (Intel Xeon).", "Together these used 12 vCPU-hours."]}}